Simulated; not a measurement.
{"fragment": "CH2CO", "formula": "C2H2O", "face": "Mo(111)", "about": "Part of a network of reactions for the thermal atomic layer deposition of Mo on itself. The slab was cut from the crystal at rev-vdW-DF2's lattice (a = 3.149 Å), and is 9.7 Å thick, with its lowest 50% of atoms held. In rev-vdW-DF2 its surface energy is 8% above that of the lowest face that was tried, (110). In rev-vdW-DF2's tests of this slab with Cl, CO and an adatom, a finer k-mesh than the energies' moved an energy of adsorption by up to 0.03 eV (1.5%), a wider cell (where the site was the same) by 0.010 eV (0.6%), and more held layers by 0.06 eV (3.7%), where the percentages are of those energies' mean size.", "method": "Plane-wave PAW DFT. rev-vdW-DF2 made the structures and vibrations, from starts that learned potentials proposed, and r²SCAN+rVV10, optB88-vdW and RPBE are single points on those structures. optB88-vdW is close kin to rev-vdW-DF2, so their agreement shows little, and RPBE has no dispersion, so it binds large fragments too weakly. A star marks what is adsorbed. Each fragment is alone in its cell on a clean face, where a film that grows is crowded and rough. Energies are electronic, with no zero-point energy unless they say so. The slab is Mo84, with its lowest 42 atoms held, in a cell of 1.20 nm² by 25 Å, with a dipole correction. Its k-mesh is 2×2 shifted for structures and 3×3 shifted for energies, which are extrapolated from a Gaussian smearing of 0.2 eV. Each energy had a search for lower electronic states. rev-vdW-DF2's also tested for a magnet, and the other methods have spin only where it found one. Free molecules and solids were relaxed in rev-vdW-DF2 too, in cells and meshes of their own, and each method has one cutoff for them and the slab. Atoms count as bonded within 1.22 times the sum of their covalent radii plus 0.1 Å, and hollows of different stacking aren't told apart. Wavenumbers are with the slab held still, so by the reduced mass the stretch of a bond to one of its atoms is too low, by up to about half where that atom is much the lighter.", "search": "The learned potential PET-MAD relaxed 112 starts, which were made by docking it at random sites. It then tried 64 changes to the lowest. Another learned potential relaxed 144 more starts. DFT relaxed 5 of the proposed structures.", "known_errors": ["Against 9 binding energies of H, O and small molecules on Ru, Rh and Ir, derived from measurements, the mean absolute error was 0.33 eV (29% of the mean size) in rev-vdW-DF2, 0.49 (43%) in r²SCAN+rVV10, 0.33 (29%) in optB88-vdW and 0.29 (25%) in RPBE. In rev-vdW-DF2, all of them were too strong. RPBE's error is mostly that of NH₃ and two alkanes, which it binds too weakly or not at all. In rev-vdW-DF2, 7 differences between them of over 0.2 eV (0.61 on average) were 25% off, and 100% had the right sign. So rev-vdW-DF2 missed our pass mark (0.2 eV and 25%, with differences under 50% off and 85% right in sign). Trends between faces are barely tested. No measured case had a halogen, a precursor or a large ligand, or was on Mo or a compound.", "A random 75 early fragments were searched again, about three times as hard and from another seed. In rev-vdW-DF2 that found a state over 0.1 eV lower (3% of a mean formation energy) in 6 of them, by at most 0.8 eV. The larger ones among them had had about 50 to 65 starts on PET-MAD, where later ones have 112."], "first_starts_that_became_something_else_on_PET-MAD": {"CH2* + CO*": 3}, "adsorption_energy_eV": {"reaction": "CH2CO(g) → CH2CO*", "rev-vdW-DF2": -2.68, "r²SCAN+rVV10": -2.92, "optB88-vdW": -2.69, "RPBE": -1.89, "range": "1.03 eV, 40% of their mean size (0.24 eV without RPBE)", "signs": "agree"}, "formation_energy_eV": {"reaction": "2 CH4(g) + H2O(g) → CH2CO* + 4 H2(g)", "rev-vdW-DF2": 1.19, "r²SCAN+rVV10": 1.37, "optB88-vdW": 1.09, "RPBE": 2.06, "range": "0.97 eV, 68% of their mean size (0.28 eV without RPBE)", "signs": "agree"}, "desorption": {"about": "Whole, by detailed balance with an ideal gas, assuming that every collision sticks with no barrier, on 15 sites a nm². It may react sooner. The adsorbate's atoms vibrate harmonically on a rigid slab, with imaginary modes and those under 50 cm⁻¹ raised to that, which understates the entropy of what is loosely bound.", "°C": [200, 300, 400], "rev-vdW-DF2_zero_point_change_on_adsorbing_eV": 0.05, "free_energy_of_adsorption_at_10_Pa_eV": {"rev-vdW-DF2": [-1.35, -1.09, -0.82], "r²SCAN+rVV10": [-1.59, -1.33, -1.06], "optB88-vdW": [-1.36, -1.1, -0.83], "RPBE": [-0.57, -0.3, -0.04]}, "log10_rate_constant_per_s": {"rev-vdW-DF2": [-10.3, -5.5, -2.1], "r²SCAN+rVV10": [-12.9, -7.6, -3.9], "optB88-vdW": [-10.4, -5.6, -2.2], "RPBE": [-2.0, 1.4, 3.7], "range": [10.9, 9.0, 7.6], "range_without_RPBE": [2.6, 2.1, 1.8]}}, "in_rev-vdW-DF2": {"bonded": "C to 1 Mo; C to 2 Mo; O to 1 Mo", "bonds_to_the_slab_Å": {"C1–Mo(s)": [2.32], "C4–Mo(s)": [2.16, 2.55], "O5–Mo(s)": [2.02]}, "own_bonds_Å": {"C1–H2": 1.1, "C1–H3": 1.1, "C1–C4": 1.4, "C4–O5": 1.33}, "bader_charge_e": -1.04, "bader_charges_e": {"C1": -0.27, "H2": 0.03, "H3": 0.04, "C4": 0.27, "O5": -1.1}, "work_function_eV": {"clean": 4.27, "with_it": 4.39}, "d_band_centre_of_the_bonded_atoms_when_clean_eV": -0.13, "largest_move_of_a_slab_atom_Å": 0.15, "wavenumbers_cm-1": "113 158 175 294 378 419 588 624 786 923 1096 1263 1395 2954 3054", "poses_and_their_eV_above_it_on_the_structures_mesh": [["C to 1 Mo; C to 2 Mo; O to 1 Mo", 0.0], ["C to 2 Mo; C to 3 Mo; O to 1 Mo", 0.15], ["C to 4 Mo (×2); H to 2 Mo; O to 1 Mo", 0.22], ["C to 2 Mo (×2); O to 1 Mo", 0.32]], "structure_Å": "C1 0.00 0.00 2.14; H2 0.96 -0.53 2.05; H3 -0.18 0.53 3.08; C4 -1.08 -0.46 1.37; O5 -2.34 -0.25 1.75; Mo(s) 0.60 1.01 0.14; Mo(s) -0.99 -0.99 -0.71; Mo(s) -3.52 -0.43 0.12"}, "run_times": ["a search for a fragment's poses with the learned potential PET-MAD (89 atoms): 266 s on 16 vCPUs (AMD EPYC).", "relaxations with a learned potential, and not DFT (89 atoms): 20 s on one shared H100.", "rev-vdW-DF2 relaxation of a slab, 6 runs (84 to 89 atoms): 71 to 313 s each on 16 vCPUs (AMD EPYC, Intel Xeon).", "rev-vdW-DF2 single point on a slab, with a search for lower electronic states, 3 runs (84 to 89 atoms): 55 to 929 s each on 16 vCPUs (AMD EPYC, Intel Xeon).", "r²SCAN+rVV10 single point on a slab, with a search for lower electronic states, 2 runs (84 to 89 atoms): 183 to 509 s each on 16 vCPUs (AMD EPYC).", "optB88-vdW single point on a slab, with a search for lower electronic states, 2 runs (84 to 89 atoms): 81 to 89 s each on 16 vCPUs (Intel Xeon).", "RPBE single point on a slab, with a search for lower electronic states, 2 runs (84 to 89 atoms): 90 to 168 s each on 16 vCPUs (Intel Xeon).", "rev-vdW-DF2 force constants of an adsorbate by finite differences in the DFT code (89 atoms): 1,767 s on 16 vCPUs (Intel Xeon)."]}